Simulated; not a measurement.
{"step": "MoOCl4* → MoCl4* + O*", "covered_by": "NH*, 6 in the cell, or 5.3 a nm²", "face": "Mo(110)", "about": "Part of a network of reactions for the thermal atomic layer deposition of Mo on itself. The slab was cut from the crystal at rev-vdW-DF2's lattice (a = 3.149 Å), and is 6.7 Å thick, with its lowest 50% of atoms held. In rev-vdW-DF2's tests of this slab with Cl, CO and an adatom, a finer k-mesh than the energies' moved an energy of adsorption by up to 0.03 eV (1.5%), a wider cell (where the site was the same) by 0.02 eV (0.8%), and more held layers by 0.02 eV (0.9%), where the percentages are of those energies' mean size. ", "method": "Plane-wave PAW DFT in our DFT code. rev-vdW-DF2 made the structures and vibrations, from starts that learned potentials proposed, and r²SCAN+rVV10, optB88-vdW and RPBE are single points on those structures. optB88-vdW is close kin to rev-vdW-DF2, so their agreement shows little. RPBE has no dispersion, so it binds large fragments too weakly, to the slab and to each other. A star marks what is adsorbed. Energies are electronic, with no zero-point energy unless they say so. PET-MAD ran with D3 dispersion. The slab is Mo64, with its lowest 32 atoms held, in a cell of 1.12 nm² by 25 Å, with a dipole correction. Its k-mesh is 2×2 shifted for structures and 3×3 for energies, which are extrapolated from a Gaussian smearing of 0.2 eV. Each energy had a search for lower electronic states. rev-vdW-DF2's also tested for a magnet, and the other methods have spin only where it found one. In a bond or a structure the slab's atoms are marked (s) and the layer's (l), and z is from the slab's highest atom under the layer alone. Atoms count as bonded within 1.22 times the sum of their covalent radii plus 0.1 Å, and hollows of different stacking aren't told apart. Wavenumbers are with the slab held still, so by the reduced mass the stretch of a bond to one of its atoms is too low, by up to about half where that atom is much the lighter. The layer is held still too, so the stretch of a heavy atom's bond to one of its light atoms can be several times too low. The layer's copies are spectators, and whatever the equation names is added to them. Every structure has that same count, which stay whole on the slab but are arranged anew, and its energy is taken against the layer alone, as its own search arranged it, which needn't be the lowest way. What is added can squeeze the spectators into the rest of a small cell, which can cost more than on a wide face at this coverage. Only a metal atom that is added, bare or in a complex, may bond to spectators, and not if one of its ligands is their like. Any other bond to one counts as another species, and so as another step. Whether such a layer would form, or last at a process's temperature, isn't tested here. Each reactant and product is at its lowest found, in a cell of its own with the whole layer. But MoOCl4* was sought by landing the free molecule, so a lower form may lie behind a barrier. A path may pass through such a form, and the values still count from the given one.", "the_layer_alone_in_rev-vdW-DF2": {"copies_by_their_bonds": {"N to 3 Mo": 4, "N to 4 Mo": 2}}, "search": "The learned potential PET-MAD began 18 scans and 40 guesses with the bonds half made, tried tops in 64 further arrangements of the spectators, and refined the lowest. DFT tried 3 of its lowest paths, and a lower one may exist. Moves between sites, of the spectators too, are taken to be faster than the step.", "known_errors": ["Against 15 barriers of small molecules on Ru, Rh, Ir and NiAl, derived from measurements (three are those of functionals that match molecular beams, one of them RPBE), the mean absolute error was 0.41 eV (46% of the mean size) in rev-vdW-DF2, 0.50 (55%) in r²SCAN+rVV10, 0.35 (39%) in optB88-vdW and 0.16 (18%) in RPBE. On average rev-vdW-DF2 put the 7 from the gas 0.56 eV (77%) too low, the 5 splittings on the surface 0.29 eV (31%) too low and the 3 recombinations 0.28 eV (22%) too high. In rev-vdW-DF2, 29 differences between them of over 0.2 eV (0.87 on average) were 58% off, and 86% had the right sign. So rev-vdW-DF2 missed our pass mark (0.2 eV and 25%, with differences under 50% off and 85% right in sign). RPBE met it. Trends between faces are barely tested. No measured case had a halogen, a precursor or a large ligand, or was on Mo or a silicide.", "In all 26 whole reactions that were checked against tabulated enthalpies (of metal halides, carbonyls and RuO₄), all four methods put the way from the gaseous precursor to the film too far uphill, by a mean 1.6 to 1.9 eV a molecule (47% to 57% of the mean size). Their spread doesn't show this error, and how it's shared among the steps is unknown.", "That check is of clean faces. Among spectators only two values were checked, water's binding among O on Ru and CO's barrier to burning among O on Rh (with 0.44 of a layer, against the measured 0.5), and the mean absolute error was 0.18 eV (20% of the mean size) in rev-vdW-DF2, 0.33 (37%) in r²SCAN+rVV10, 0.18 (21%) in optB88-vdW and 0.27 (30%) in RPBE. These are too few for a pass.", "A lower arrangement may exist. A fragment that is no step's reactant has seldom had such a start.", "Of 161 random states and tops on covered faces, a search twice as long from another seed found one lower by over 0.1 eV for 29 (18%), by 1.12 eV at most, and only a higher one for 25. It found one for 1 of the 2 that had none.", "In 14 random cases with no spin in the narrower cells, VASP's r²SCAN+rVV10 gave the saddles' heights over their two ends within 0.008 eV of this program's on average (1.0% of their mean size), and 0.04 eV at worst."], "outcome": "The top is a saddle that was converged on DFT's forces, with a negative curvature along its mode. DFT relaxations from its two sides gave the structures before and after it. Those could stop at 0.05 eV/Å, so either may be a shelf and no true minimum.", "top_above_the_reactants_eV": {"covered": {"rev-vdW-DF2": 0.13, "r²SCAN+rVV10": 0.1, "optB88-vdW": 0.14, "RPBE": 0.13, "range": "0.04 eV, 32% of their mean size (0.04 eV without RPBE)"}, "clean": {"rev-vdW-DF2": 0.16, "r²SCAN+rVV10": 0.18, "optB88-vdW": 0.12, "RPBE": 0.12}}, "top_above_the_free_molecule_eV": {"covered": {"rev-vdW-DF2": -5.61, "r²SCAN+rVV10": -6.27, "optB88-vdW": -5.47, "RPBE": -3.13, "range": "3.14 eV, 61% of their mean size (0.80 eV without RPBE)", "signs": "agree"}, "clean": {"rev-vdW-DF2": -5.92, "r²SCAN+rVV10": -6.61, "optB88-vdW": -5.86, "RPBE": -3.76}}, "rise_of_the_top_from_the_clean_face_eV": {"rev-vdW-DF2": 0.31, "r²SCAN+rVV10": 0.34, "optB88-vdW": 0.39, "RPBE": 0.64, "range": "0.33 eV, 79% of their mean size (0.08 eV without RPBE)", "signs": "agree"}, "rates": {"about": "By transition-state theory, at kT/h over the highest in free energy of the top and the two sides, with no tunnelling, diffusion or count of equivalent paths. Where two fragments meet, a constant is per site, and is to be multiplied by both coverages. The adsorbate's atoms vibrate harmonically on a rigid slab, with imaginary modes and those under 50 cm⁻¹ raised to that, which understates the entropy of what is loosely bound. They leave out the layer's own vibrations and the entropy of its arrangements. The products apart have no energy here, so no rise to them is counted.", "°C": [200, 300, 400], "forward": {"rev-vdW-DF2_zero_point_change_to_the_top_eV": 0.0, "rev-vdW-DF2_prefactor_over_the_top_at_300_°C_per_s": "2.4e+12", "log10_rate_constant_per_s": {"rev-vdW-DF2": [11.0, 11.3, 11.4], "r²SCAN+rVV10": [11.3, 11.5, 11.6], "optB88-vdW": [10.8, 11.1, 11.3], "RPBE": [11.0, 11.3, 11.4], "range": [0.5, 0.4, 0.3], "range_without_RPBE": [0.5, 0.4, 0.3]}}, "from_the_gas": {"about": "Of an ideal gas that is trapped at every collision, and then either leaves or takes this step, on 15 sites a nm². It assumes a free way to where the path begins, which may be a ready hole in the layer, so the real chance may be orders of magnitude lower.", "collisions_per_site_and_s_at_10_Pa": [5100.0, 4600.0, 4300.0], "log10_chance_per_collision_if_the_way_in_is_free": {"rev-vdW-DF2": [0.0, 0.0, 0.0], "r²SCAN+rVV10": [0.0, 0.0, 0.0], "optB88-vdW": [0.0, 0.0, 0.0], "RPBE": [0.0, 0.0, 0.0], "range": [0.0, 0.0, 0.0], "range_without_RPBE": [0.0, 0.0, 0.0]}}}, "in_rev-vdW-DF2": {"apart": {"MoOCl4*": "Mo to 3 Mo; Cl to 2 Mo (×2); Cl to 3 Mo; O to 3 Mo"}, "along_the_path": {"before": {"eV_against_the_top_on_the_structures_mesh": -0.15, "parting_Mo1–O6_Å": 2.34, "bonded": "Mo to 3 Mo; Cl to 2 Mo (×2); Cl to 3 Mo; O to 3 Mo"}, "top": {"eV_against_the_top_on_the_structures_mesh": 0.0, "parting_Mo1–O6_Å": 2.79, "bonded": "Mo to 3 Mo; Cl to 3 Mo (×2); Cl to 1 Mo; O to 3 Mo"}, "after": {"eV_against_the_top_on_the_structures_mesh": -0.05, "parting_Mo1–O6_Å": 3.11, "bonded": "Mo to 3 Mo; Cl to 2 Mo (×2); Cl to 3 Mo; O to 3 Mo"}}, "at_the_top": {"bonds_to_the_slab_Å": {"Mo1–Mo(s)": [2.58, 2.6, 2.74], "Cl2–Mo(s)": [2.54, 2.78, 2.92], "Cl3–Mo(s)": [2.56], "Cl4–Mo(s)": [2.59, 2.69, 2.72], "O6–Mo(s)": [2.01, 2.08, 2.09]}, "own_bonds_Å": {"Mo1–Cl2": 2.47, "Mo1–Cl3": 2.42, "Mo1–Cl4": 2.62, "Mo1–Cl5": 2.36}, "bader_charge_e": -2.39, "bader_charges_e": {"Mo1": 0.95, "Cl2": -0.58, "Cl3": -0.58, "Cl4": -0.56, "Cl5": -0.57, "O6": -1.05}, "work_function_eV": {"the_layer_alone": 3.47, "with_it": 4.55}, "wavenumbers_cm-1": "22i 53 64 70 118 130 140 170 188 194 203 215 274 281 340 373 386 495", "to_the_nearest_spectators_Å": ["Cl2–N(l) 2.99", "Cl4–N(l) 3.16", "Cl3–N(l) 3.20"], "structure_Å": "Mo1 0.00 0.00 1.98; Cl2 -2.46 -0.11 2.10; Cl3 -0.38 2.38 2.24; Cl4 2.61 0.18 2.06; Cl5 0.27 -1.12 4.04; O6 0.97 -2.48 1.16; Mo(s) -1.36 -0.83 -0.08; Mo(s) 1.32 -0.83 -0.07; Mo(s) 0.46 1.73 -0.09; Mo(s) -4.03 -0.87 -0.06; Mo(s) -2.42 1.83 -0.08; Mo(s) 4.11 -0.93 0.09; Mo(s) 2.97 1.60 -0.08; Mo(s) -0.40 -3.31 -0.06; Mo(s) 2.44 -3.41 0.03; N(l) -5.33 -0.01 1.26; N(l) 3.88 -2.60 1.31; N(l) -1.53 5.20 1.25"}}, "doubts": ["The barrier to getting through the layer from the gas has no estimate here, and may be what limits this step.", "Some of these results are doubtful; see the notes after them."], "notes_on_the_results": {"doubts": ["MoOCl4* has a pose 0.15 eV lower in rev-vdW-DF2 that counts as broken, though its Mo–Cl distance is only 3.28 Å, so its energy depends on where a bond is taken to end.", "In rev-vdW-DF2 3 of 7 starts of MoOCl4* didn't stay as they were. The lowest of those became MoOCl* + 3 Cl*, 0.91 eV below the given state, which may be short-lived.", "On PET-MAD 17 of 56 starts of MoOCl4* broke up, so it may split where it reaches the slab, as most of those starts put it in a ready hole in the layer. Its state is only the lowest that stayed whole.", "In rev-vdW-DF2 2 of 4 starts of MoOCl4* on the clean face didn't stay as they were. The lowest of those became MoOCl2* + 2 Cl*, 1.17 eV below the given state, which may be short-lived.", "On PET-MAD 63 of 64 starts of MoOCl4* on the clean face broke up, so it may split as it lands. Its state is only the lowest that stayed whole."]}, "run_times": ["a search for a fragment's layers with the learned potential PET-MAD (100 atoms): 1,037 s on 16 vCPUs (AMD EPYC).", "anneals by molecular dynamics, and relaxations with a learned potential, and not DFT (76 atoms): 99 s on one shared H100.", "relaxations with a learned potential, and not DFT (76 atoms): 1 s on one shared H100.", "rev-vdW-DF2 relaxation of a slab in our DFT code, 5 runs (76 atoms): 44 to 84 s each on 16 vCPUs (AMD EPYC).", "rev-vdW-DF2 single point on a slab in our DFT code, with a search for lower electronic states, 4 runs (76 to 82 atoms): 35 to 475 s each on 16 vCPUs (AMD EPYC, Intel Xeon).", "a search for a fragment's poses with the learned potential PET-MAD (70 atoms): 375 s on 16 vCPUs (AMD EPYC).", "a search for a step's saddles with the learned potential PET-MAD, 2 runs (70 to 82 atoms): 1,310 to 1,803 s each on 16 vCPUs (AMD EPYC).", "a search for a fragment's poses among spectators with the learned potential PET-MAD (82 atoms): 691 s on 16 vCPUs (AMD EPYC).", "rev-vdW-DF2 search for a saddle and its ends in our DFT code, with the learned potential PET-MAD choosing the steps (82 atoms): 1,016 s on 16 vCPUs (AMD EPYC).", "r²SCAN+rVV10 single point on a slab in our DFT code, with a search for lower electronic states, 2 runs (76 to 82 atoms): 160 to 191 s each on 16 vCPUs (AMD EPYC).", "optB88-vdW single point on a slab in our DFT code, with a search for lower electronic states, 2 runs (76 to 82 atoms): 47 to 54 s each on 16 vCPUs (AMD EPYC).", "RPBE single point on a slab in our DFT code, with a search for lower electronic states, 2 runs (76 to 82 atoms): 33 to 61 s each on 16 vCPUs (AMD EPYC).", "rev-vdW-DF2 force constants of an adsorbate by finite differences in our DFT code (82 atoms): 523 s on 16 vCPUs (AMD EPYC)."]}